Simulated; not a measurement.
{"material": "amorphous SiO₂/largely crystalline HfO₂ with an oxide layer of 50% Ce and 50% Nb", "family": "dipole layers between amorphous silica and largely crystalline hafnia", "design": {"dopant": "Nb", "codopant": "Ce", "share": 50}, "added_cations_1e14_per_cm2": {"Ce": 3.63, "Nb": 3.63}, "method": "Learned potentials made this structure. NEP89 quenched the two films, and PET-MAD relaxed them, and then, with every mass set to 25 u, melted the middle of the stack at 5000 K, held it at 3200 K for 4.5 ps, cooled it to 1400 K in 9 ps and then to 100 K, and relaxed it. r²SCAN at 500 eV (PAW, Γ point, dipole correction) then relaxed it for up to 12 steps, towards 0.12 eV/Å. Atoms tagged 0 stayed where the potentials put them, and those tagged 2 moved as one body. The undoped stacks' and crystalline oxides' values were calculated beforehand in the DFT code, with the same PAW files. A threshold shift is the vacuum step of a blank, which is the same stack with a layer of HfO₂, less this stack's.", "check_against_measurements": "This method missed its check: for six elements, differences between mean shifts were 0.32 V off, where 0.25 was allowed and predicting no change gives 0.44. That supports a large change's direction, and not its size. The other quantities are unchecked. No measured shift was compared for Ce. No measured shift was compared for Nb.", "limits": "There is no silicon channel, gate metal or fixed charge, and the layer was put at the interface by hand. The potentials have no explicit long-range electrostatics. PET-MAD's energies favour large dipoles more than r²SCAN's do, so it probably exaggerates differences between layers. The slab's free faces can set its gap. The melt's height is fixed by an assumed volume for each oxide, which the added thickness mostly repeats.", "note": "This is one small glass. Its step scatters from glass to glass by 0.6 to 1.2 V, depending on the layer, so only the mean of many is a prediction. A state's shares are as the DFT code divides it among the atoms, and another division would give other shares.", "zero_of_the_shifts": "The blank only adds HfO₂ to HfO₂, which should shift nothing, yet its vacuum step lies 0.26 ± 0.05 V from that of the stack with no layer, for an unknown cause. So the zero of these shifts is unsure by about that much, and those from the blank were mostly more negative than the measured ones.", "threshold_shift_of_all_cells_V": {"mean": -0.477, "standard_error": 0.052, "cells": 123, "mean_from_the_stack_with_no_layer": -0.204}, "r2SCAN": {"vacuum_step_hafnia_less_silica_eV": -0.859, "slab_gap_eV": 1.315, "highest_filled_state_shares": {"O": 0.94, "Si": 0.0, "Hf": 0.03, "Nb": 0.02, "Ce": 0.01}, "lowest_empty_state_shares": {"O": 0.03, "Si": 0.0, "Hf": 0.0, "Nb": 0.0, "Ce": 0.97}, "threshold_shift_V": -0.312, "largest_force_left_eV_per_angstrom": 0.117, "dopants": {"Ce": {"effective_coordination_number": 4.37, "oxygen_bond_angstrom": 2.19, "share_of_its_oxygens_on_Si": 0.45, "share_of_its_oxygens_on_Hf": 0.45}, "Nb": {"effective_coordination_number": 5.03, "oxygen_bond_angstrom": 1.954, "share_of_its_oxygens_on_Si": 0.22, "share_of_its_oxygens_on_Hf": 0.74}}, "Si_O_Si_bridges": 39, "oxygens_on_one_Si": 18, "O_O_bonds": 0}, "structure_from_the_learned_potentials": {"cell_angstrom": [10.5, 10.5, 30.0], "elements": "O O O O O Si Si O O O O O O O Si O O Si O O O Si Si Si Si O O Si O O O Si O Si O O O O O O O Si O O O Si O Si O O Si Si O O Si O Si O O Si Si O O O Si O Si O O Si O Si Hf Hf Hf Hf Hf O O O O Hf O O Hf O Hf Hf Hf O O O O Hf O Hf O O O O O O O O O O O O O O O Hf Hf O Hf O Hf O O O Hf O Hf O O O O Hf O Hf O Hf Hf Hf O O O O O O O O O Hf Nb O O O Ce Nb O O O Ce O O O O O O O O O Nb Nb O Ce O Ce O", "tags": "11101111001111100001111010001011000001101101100001000001001011000110000121212121212221212211122211122221221121121221221211112211111121221221221111111111111111111111111111", "positions_angstrom": [[4.387, 7.387, 11.631], [2.637, 10.272, 10.589], [2.337, 4.436, 10.138], [6.349, 4.383, 5.911], [6.974, 9.188, 9.089], [3.023, 7.606, 12.541], [1.608, 5.164, 14.051], [6.589, 6.073, 12.179], [3.03, 7.819, 6.263], [0.044, 4.913, 8.641], [10.472, 0.458, 10.014], [9.016, 0.968, 18.927], [8.051, 0.518, 10.85], [6.007, 0.471, 15.465], [7.214, 0.485, 16.52], [4.617, 9.996, 6.432], [5.6, 1.878, 5.917], [1.66, 4.864, 8.698], [2.139, 3.711, 7.665], [2.622, 6.225, 13.321], [9.141, 5.14, 15.907], [9.974, 3.218, 13.272], [2.626, 9.912, 9.036], [7.954, 4.515, 6.175], [5.974, 7.246, 11.276], [3.749, 8.804, 8.612], [10.024, 2.492, 7.597], [2.183, 3.877, 6.044], [2.338, 2.366, 11.978], [4.959, 3.397, 7.99], [0.034, 2.613, 14.669], [7.612, 5.112, 16.338], [3.728, 3.622, 5.615], [8.817, 10.15, 6.311], [9.662, 0.844, 5.58], [1.021, 2.878, 5.449], [1.15, 9.013, 8.61], [7.192, 3.714, 17.012], [6.282, 6.793, 9.715], [2.187, 6.271, 8.102], [3.406, 8.931, 13.484], [3.221, 3.375, 11.022], [5.723, 0.973, 8.39], [9.255, 8.749, 10.174], [3.105, 0.886, 8.323], [6.803, 7.678, 8.462], [1.872, 5.429, 5.636], [10.202, 9.527, 9.094], [5.679, 7.827, 7.293], [1.137, 5.667, 15.499], [5.149, 3.364, 6.363], [10.038, 2.383, 5.969], [9.385, 9.998, 7.812], [8.171, 4.303, 7.791], [5.798, 0.552, 6.808], [4.17, 2.411, 10.156], [9.48, 3.697, 8.539], [8.848, 3.365, 5.429], [10.044, 1.973, 12.123], [4.233, 8.568, 7.098], [7.762, 9.443, 10.477], [9.11, 2.895, 9.908], [7.244, 10.468, 6.428], [8.555, 5.945, 5.659], [9.135, 7.288, 6.378], [9.818, 3.026, 17.637], [4.406, 1.914, 8.678], [8.223, 7.359, 7.737], [0.26, 7.228, 6.556], [1.817, 6.752, 6.591], [8.934, 8.699, 5.576], [9.378, 1.495, 10.705], [1.004, 1.325, 24.135], [2.521, 2.845, 18.951], [3.599, 3.075, 23.05], [2.685, 6.632, 19.35], [8.847, 6.575, 23.027], [3.64, 0.994, 18.925], [2.482, 4.824, 22.754], [6.388, 6.571, 20.841], [7.727, 4.826, 22.742], [3.66, 2.411, 13.522], [4.97, 3.079, 24.523], [7.412, 10.069, 24.56], [6.264, 1.323, 24.146], [9.098, 10.031, 20.923], [3.6, 6.577, 23.047], [7.884, 2.86, 18.683], [8.845, 10.075, 23.026], [2.156, 3.072, 24.571], [4.959, 3.278, 14.896], [1.187, 6.523, 20.78], [1.124, 10.071, 20.407], [6.264, 4.825, 24.143], [10.214, 3.074, 24.502], [1.008, 4.822, 24.137], [6.408, 10.221, 20.325], [6.789, 1.176, 17.971], [9.155, 3.079, 20.674], [5.009, 1.331, 22.564], [5.009, 8.325, 22.563], [7.413, 6.575, 24.558], [2.155, 6.575, 24.564], [1.906, 3.235, 16.899], [7.728, 8.324, 22.739], [10.256, 1.328, 22.545], [3.88, 3.118, 20.734], [8.404, 3.615, 13.24], [10.257, 8.329, 22.547], [7.34, 6.38, 17.354], [4.606, 5.798, 18.883], [6.266, 8.322, 24.142], [5.51, 4.74, 20.375], [7.412, 3.076, 24.56], [1.008, 8.326, 24.134], [3.78, 6.784, 20.995], [3.597, 10.078, 23.046], [4.968, 10.078, 24.518], [7.556, 9.513, 17.156], [2.154, 10.075, 24.567], [10.404, 1.344, 20.399], [1.738, 10.041, 17.057], [4.981, 1.266, 20.44], [3.927, 9.98, 20.989], [10.215, 6.576, 24.501], [4.968, 6.576, 24.523], [1.741, 4.889, 18.821], [5.156, 8.319, 20.489], [6.865, 8.624, 11.567], [0.206, 4.733, 17.044], [3.857, 8.438, 18.771], [0.102, 4.823, 20.424], [8.845, 3.076, 23.027], [7.894, 6.615, 19.357], [2.481, 1.327, 22.752], [10.256, 4.823, 22.549], [8.62, 1.031, 15.948], [2.483, 8.328, 22.753], [5.007, 4.83, 22.564], [1.681, 8.135, 11.842], [10.212, 10.081, 24.5], [7.728, 1.324, 22.748], [1.396, 8.139, 18.879], [0.026, 8.292, 20.463], [2.29, 9.98, 18.744], [3.864, 5.75, 16.332], [6.347, 2.682, 20.15], [7.301, 4.712, 19.442], [0.188, 1.313, 16.295], [7.839, 9.921, 19.073], [2.554, 3.868, 14.443], [4.871, 0.811, 13.075], [4.833, 8.64, 15.684], [1.442, 10.275, 12.342], [9.177, 6.572, 20.958], [0.449, 4.542, 13.048], [4.251, 3.373, 17.888], [9.746, 5.537, 18.699], [1.166, 1.308, 18.687], [3.134, 0.962, 14.964], [1.172, 3.037, 20.531], [6.594, 5.526, 15.13], [9.078, 8.391, 19.021], [3.711, 3.956, 16.229], [4.456, 10.233, 14.548], [4.313, 3.897, 12.158], [5.32, 7.321, 17.085], [0.61, 10.391, 14.047], [6.461, 4.395, 13.348], [6.531, 8.178, 18.978]]}, "structure_after_r2SCAN": {"cell_angstrom": [10.5, 10.5, 30.0], "elements": "O O O O O Si Si O O O O O O O Si O O Si O O O Si Si Si Si O O Si O O O Si O Si O O O O O O O Si O O O Si O Si O O Si Si O O Si O Si O O Si Si O O O Si O Si O O Si O Si Hf Hf Hf Hf Hf O O O O Hf O O Hf O Hf Hf Hf O O O O Hf O Hf O O O O O O O O O O O O O O O Hf Hf O Hf O Hf O O O Hf O Hf O O O O Hf O Hf O Hf Hf Hf O O O O O O O O O Hf Nb O O O Ce Nb O O O Ce O O O O O O O O O Nb Nb O Ce O Ce O", "tags": "11101111001111100001111010001011000001101101100001000001001011000110000121212121212221212211122211122221221121121221221211112211111121221221221111111111111111111111111111", "positions_angstrom": [[4.353, 7.392, 11.58], [2.655, 10.227, 10.601], [2.337, 4.427, 10.133], [6.349, 4.383, 5.911], [6.979, 9.19, 9.08], [2.989, 7.547, 12.504], [1.671, 5.063, 14.014], [6.543, 6.094, 12.205], [3.03, 7.819, 6.263], [0.044, 4.913, 8.641], [10.473, 0.459, 9.996], [9.128, 0.684, 18.811], [8.056, 0.515, 10.852], [6.039, 0.277, 15.404], [7.287, 0.216, 16.423], [4.617, 9.996, 6.432], [5.6, 1.878, 5.917], [1.66, 4.864, 8.698], [2.139, 3.711, 7.665], [2.648, 6.149, 13.267], [9.206, 4.908, 15.787], [9.997, 3.187, 13.256], [2.626, 9.906, 9.046], [7.954, 4.515, 6.175], [5.947, 7.252, 11.269], [3.749, 8.804, 8.612], [10.024, 2.492, 7.597], [2.183, 3.877, 6.044], [2.342, 2.316, 11.93], [4.959, 3.397, 7.99], [0.022, 2.598, 14.665], [7.687, 4.868, 16.242], [3.728, 3.622, 5.615], [8.817, 10.15, 6.311], [9.662, 0.844, 5.58], [1.021, 2.878, 5.449], [1.15, 9.013, 8.61], [7.284, 3.455, 16.888], [6.28, 6.793, 9.713], [2.187, 6.271, 8.102], [3.31, 8.864, 13.458], [3.214, 3.352, 11.006], [5.723, 0.973, 8.39], [9.257, 8.755, 10.185], [3.093, 0.881, 8.322], [6.803, 7.678, 8.462], [1.872, 5.429, 5.636], [10.202, 9.527, 9.094], [5.679, 7.827, 7.293], [1.21, 5.539, 15.468], [5.149, 3.364, 6.363], [10.038, 2.383, 5.969], [9.385, 9.998, 7.812], [8.171, 4.303, 7.791], [5.798, 0.552, 6.808], [4.176, 2.396, 10.143], [9.48, 3.697, 8.539], [8.848, 3.365, 5.429], [10.068, 1.925, 12.118], [4.233, 8.568, 7.098], [7.754, 9.441, 10.475], [9.109, 2.89, 9.908], [7.244, 10.468, 6.428], [8.555, 5.945, 5.659], [9.135, 7.288, 6.378], [9.911, 2.747, 17.523], [4.4, 1.907, 8.665], [8.223, 7.359, 7.737], [0.26, 7.228, 6.556], [1.817, 6.752, 6.591], [8.934, 8.699, 5.576], [9.387, 1.488, 10.701], [1.127, 1.035, 24.015], [2.623, 2.565, 18.835], [3.722, 2.786, 22.93], [2.793, 6.35, 19.217], [8.97, 6.285, 22.907], [3.764, 0.73, 18.804], [2.605, 4.534, 22.634], [6.502, 6.283, 20.744], [7.85, 4.536, 22.622], [3.673, 2.257, 13.455], [5.092, 2.79, 24.403], [7.535, 9.78, 24.44], [6.387, 1.034, 24.026], [9.198, 9.733, 20.789], [3.723, 6.287, 22.927], [7.997, 2.599, 18.566], [8.968, 9.785, 22.906], [2.279, 2.783, 24.451], [5.028, 3.134, 14.751], [1.307, 6.243, 20.654], [1.227, 9.796, 20.289], [6.387, 4.535, 24.023], [10.337, 2.785, 24.382], [1.131, 4.533, 24.017], [6.522, 9.944, 20.218], [6.896, 0.903, 17.883], [9.269, 2.801, 20.54], [5.132, 1.042, 22.445], [5.132, 8.036, 22.443], [7.536, 6.286, 24.438], [2.278, 6.286, 24.444], [2.012, 3.002, 16.788], [7.851, 8.035, 22.619], [10.379, 1.039, 22.425], [3.99, 2.84, 20.608], [8.431, 3.601, 13.147], [10.38, 8.039, 22.427], [7.427, 6.12, 17.272], [4.752, 5.565, 18.769], [6.388, 8.033, 24.022], [5.614, 4.464, 20.254], [7.535, 2.786, 24.44], [1.131, 8.036, 24.014], [3.882, 6.495, 20.868], [3.72, 9.788, 22.926], [5.091, 9.788, 24.398], [7.595, 9.23, 17.039], [2.276, 9.786, 24.447], [10.518, 1.07, 20.275], [1.931, 9.756, 16.944], [5.097, 0.996, 20.33], [4.034, 9.69, 20.852], [10.338, 6.286, 24.381], [5.091, 6.287, 24.403], [1.842, 4.612, 18.71], [5.259, 8.021, 20.377], [6.84, 8.629, 11.553], [0.266, 4.464, 16.925], [3.985, 8.166, 18.63], [0.219, 4.544, 20.311], [8.968, 2.786, 22.907], [7.997, 6.334, 19.264], [2.604, 1.038, 22.632], [10.379, 4.534, 22.429], [8.689, 0.748, 15.832], [2.606, 8.039, 22.634], [5.13, 4.54, 22.444], [1.626, 8.048, 11.807], [10.335, 9.791, 24.38], [7.851, 1.035, 22.628], [1.513, 7.868, 18.769], [0.138, 8.005, 20.339], [2.413, 9.715, 18.646], [3.942, 5.548, 16.282], [6.46, 2.397, 20.036], [7.4, 4.432, 19.328], [0.292, 1.036, 16.102], [7.946, 9.648, 18.978], [2.613, 3.755, 14.362], [4.824, 0.615, 13.02], [4.879, 8.432, 15.519], [1.346, 10.143, 12.299], [9.302, 6.288, 20.836], [0.495, 4.481, 13.0], [4.359, 3.146, 17.783], [9.845, 5.253, 18.582], [1.281, 1.024, 18.562], [3.165, 0.905, 14.958], [1.288, 2.754, 20.413], [6.637, 5.342, 15.07], [9.185, 8.112, 18.894], [3.788, 3.759, 16.154], [4.444, 10.09, 14.542], [4.326, 3.846, 12.128], [5.454, 7.138, 16.972], [0.641, 10.381, 14.118], [6.44, 4.315, 13.246], [6.646, 7.901, 18.888]]}, "run_times": ["melt and quench of 2 cells with the learned potential PET-MAD, 64 runs (170 atoms): 2,594 to 6,460 s each on 4 vCPUs (AMD EPYC, Intel Xeon).", "r²SCAN relaxation, 128 runs (170 atoms): 470 to 13,228 s each on 16 vCPUs (AMD EPYC, Intel Xeon).", "HSE06 single point, 4 runs (170 atoms): 803 to 1,091 s each on 16 vCPUs (AMD EPYC)."]}